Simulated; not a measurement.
{"fragment": "Al(CH3)2", "formula": "AlC2H6", "covered_by": "Br*, 10 in the cell, or 8.6 a nm²", "face": "Al₃Sc(111)", "about": "Part of a network of reactions for the thermal atomic layer deposition of Al3Sc on itself. The slab was cut from the crystal at rev-vdW-DF2's lattice (a = 4.094 Å), and is 7.3 Å thick, with its lowest 50% of atoms held and Al and Sc outermost. In rev-vdW-DF2 it had the lowest surface energy of 9 endings of 5 low-index faces that aren't polar, each in its smallest cell, at chemical potentials midway between those of the film's equilibria with its two neighbouring solids. In rev-vdW-DF2's tests of this slab with Cl, CO and an adatom, a finer k-mesh than the energies' moved an energy of adsorption by up to 0.03 eV (2.3%), a wider cell (where the site was the same) by 0.04 eV (2.8%), and more held layers by 0.11 eV (7.6%), where the percentages are of those energies' mean size.", "method": "Plane-wave PAW DFT in our DFT code. rev-vdW-DF2 made the structures and vibrations, from starts that learned potentials proposed, and r²SCAN+rVV10, optB88-vdW and RPBE are single points on those structures. optB88-vdW is close kin to rev-vdW-DF2, so their agreement shows little. RPBE has no dispersion, so it binds large fragments too weakly, to the slab and to each other. A star marks what is adsorbed. Energies are electronic, with no zero-point energy unless they say so. PET-MAD ran with D3 dispersion. The slab is Al48Sc16, with its lowest 32 atoms held, in a cell of 1.16 nm² by 27.5 Å, with a dipole correction. Its k-mesh is 2×2 shifted for structures and 3×3 shifted for energies, which are extrapolated from a Gaussian smearing of 0.2 eV. Each energy had a search for lower electronic states. rev-vdW-DF2's also tested for a magnet, and the other methods have spin only where it found one. In a bond or a structure the slab's atoms are marked (s) and the layer's (l), and z is from the slab's highest atom under the layer alone. Atoms count as bonded within 1.22 times the sum of their covalent radii plus 0.1 Å, and hollows of different stacking aren't told apart. Wavenumbers are with the slab held still, so by the reduced mass the stretch of a bond to one of its atoms is too low, by up to about half where that atom is much the lighter. The layer is held still too, so the stretch of a heavy atom's bond to one of its light atoms can be several times too low. The layer's copies are spectators, and whatever the equation names is added to them. Every structure has that same count, which stay whole on the slab but are arranged anew, and its energy is taken against the layer alone, as its own search arranged it, which needn't be the lowest way. What is added can squeeze the spectators into the rest of a small cell, which can cost more than on a wide face at this coverage. Only a metal atom that is added, bare or in a complex, may bond to spectators, and not if one of its ligands is their like. Any other bond to one counts as another species, and so as another step. Whether such a layer would form, or last at a process's temperature, isn't tested here.", "the_layer_alone_in_rev-vdW-DF2": {"copies_by_their_bonds": {"Br to 1 Al and 1 Sc": 10}}, "known_errors": ["Against 9 binding energies of H, O and small molecules on Ru, Rh and Ir, derived from measurements, the mean absolute error was 0.33 eV (29% of the mean size) in rev-vdW-DF2, 0.49 (43%) in r²SCAN+rVV10, 0.33 (29%) in optB88-vdW and 0.29 (25%) in RPBE. In rev-vdW-DF2, all of them were too strong. RPBE's error is mostly that of NH₃ and two alkanes, which it binds too weakly or not at all. In rev-vdW-DF2, 7 differences between them of over 0.2 eV (0.61 on average) were 25% off, and 100% had the right sign. So rev-vdW-DF2 missed our pass mark (0.2 eV and 25%, with differences under 50% off and 85% right in sign). Trends between faces are barely tested. No measured case had a halogen, a precursor or a large ligand, or was on Mo or a compound.", "In all 26 whole reactions that were checked against tabulated enthalpies (of metal halides, carbonyls and RuO₄), all four methods put the way from the gaseous precursor to the film too far uphill, by a mean 1.6 to 1.9 eV a molecule (47% to 57% of the mean size). Their spread doesn't show this error, and how it's shared among the steps is unknown.", "That check is of clean faces. Among spectators only two values were checked, water's binding among O on Ru and CO's barrier to burning among O on Rh (with 0.44 of a layer, against the measured 0.5), and the mean absolute error was 0.18 eV (20% of the mean size) in rev-vdW-DF2, 0.33 (37%) in r²SCAN+rVV10, 0.18 (21%) in optB88-vdW and 0.27 (30%) in RPBE. These are too few for a pass.", "A lower arrangement may exist. A fragment that is no step's reactant has seldom had such a start.", "Of 161 random states and tops on covered faces, a search twice as long from another seed found one lower by over 0.1 eV for 29 (18%), by 1.12 eV at most, and only a higher one for 25. It found one for 1 of the 2 that had none.", "In 14 random cases with no spin in the narrower cells, VASP's r²SCAN+rVV10 gave the saddles' heights over their two ends within 0.008 eV of this program's on average (1.0% of their mean size), and 0.04 eV at worst."], "search": "The learned potential PET-MAD relaxed 64 starts, and then 72 changes to the lowest. Some were set aside, as a spectator rose out of contact with the slab (29 starts). Another learned potential relaxed the lowest again. DFT relaxed 5 of the proposed structures.", "reaction": "Al(solid) + 2 CH4(g) → Al(CH3)2* + H2(g)", "its_energy_eV": {"covered": {"rev-vdW-DF2": 0.64, "r²SCAN+rVV10": 0.75, "optB88-vdW": 0.32, "RPBE": 1.13, "range": "0.81 eV, 114% of their mean size (0.43 eV without RPBE)", "signs": "agree"}, "clean": {"rev-vdW-DF2": 0.29, "r²SCAN+rVV10": 0.33, "optB88-vdW": 0.14, "RPBE": 0.91}}, "rise_from_the_clean_face_eV": {"rev-vdW-DF2": 0.34, "r²SCAN+rVV10": 0.42, "optB88-vdW": 0.18, "RPBE": 0.22, "range": "0.24 eV, 83% of their mean size (0.24 eV without RPBE)", "signs": "agree"}, "in_rev-vdW-DF2": {"bonded": "it lies clear of the slab; Al to a spectator's Br (×2)", "bonded_on_the_clean_face": "Al to 2 Al and 1 Sc; C to 1 Sc", "bonds_to_the_slab_Å": "none, and the nearest contact is 4.35 Å", "own_bonds_Å": {"Al1–C2": 1.96, "C2–H3": 1.1, "C2–H4": 1.1, "C2–H5": 1.1, "Al1–C6": 1.96, "C6–H7": 1.1, "C6–H8": 1.1, "C6–H9": 1.1}, "bader_charge_e": 0.81, "bader_charges_e": {"Al1": 2.25, "C2": -0.72, "H3": 0.0, "H4": -0.0, "H5": -0.0, "C6": -0.72, "H7": 0.0, "H8": -0.0, "H9": -0.0}, "work_function_eV": {"the_layer_alone": 4.9, "with_it": 4.91}, "wavenumbers_cm-1": "33 88 99 113 121 124 132 219 233 556 599 616 673 696 712 1180 1183 1395 1396 1400 1405 2927 2928 2999 3001 3007 3010", "to_the_nearest_spectators_Å": ["Al1–Br(l) 2.46", "Al1–Br(l) 2.48", "H7–Br(l) 3.20"], "structure_Å": "Al1 0.00 0.00 4.10; C2 1.51 0.83 5.01; H3 2.23 1.26 4.29; H4 2.06 0.10 5.63; H5 1.19 1.64 5.68; C6 -1.52 -0.95 4.88; H7 -2.17 -1.38 4.10; H8 -1.17 -1.78 5.51; H9 -2.13 -0.29 5.50; Br(l) 0.98 -1.52 2.42; Br(l) -0.92 1.76 2.62; Br(l) -4.02 -2.86 1.95"}, "notes": ["Al(CH3)2* is bound differently on the clean face (Al to 2 Al and 1 Sc; C to 1 Sc), so the two faces' values are of unlike states."], "doubts": ["Some of these results are doubtful; see the notes after them."], "notes_on_the_results": {"doubts": ["In rev-vdW-DF2 1 of 5 starts of Al(CH3)2* didn't stay as they were. The lowest of those bonded to a spectator, or changed or pushed off one, 0.65 eV below the given state, which may be short-lived."]}, "run_times": ["a search for a fragment's layers with the learned potential PET-MAD (80 atoms): 1,519 s on 16 vCPUs (AMD EPYC).", "anneals by molecular dynamics, and relaxations with a learned potential, and not DFT (74 atoms): 79 s on one shared H100.", "relaxations with a learned potential, and not DFT, 2 runs (74 to 83 atoms): 1 to 3 s each on one shared H100.", "rev-vdW-DF2 relaxation of a slab in our DFT code, 10 runs (74 to 83 atoms): 36 to 813 s each on 16 vCPUs (AMD EPYC, Intel Xeon).", "rev-vdW-DF2 single point on a slab in our DFT code, with a search for lower electronic states, 4 runs (74 to 83 atoms): 19 to 262 s each on 16 vCPUs (AMD EPYC, Intel Xeon).", "a search for a fragment's poses with the learned potential PET-MAD (73 atoms): 582 s on 16 vCPUs (AMD EPYC).", "a search for a fragment's poses among spectators with the learned potential PET-MAD (83 atoms): 606 s on 16 vCPUs (AMD EPYC).", "r²SCAN+rVV10 single point on a slab in our DFT code, with a search for lower electronic states, 2 runs (74 to 83 atoms): 82 to 129 s each on 16 vCPUs (AMD EPYC, Intel Xeon).", "optB88-vdW single point on a slab in our DFT code, with a search for lower electronic states, 2 runs (74 to 83 atoms): 32 to 45 s each on 16 vCPUs (AMD EPYC, Intel Xeon).", "RPBE single point on a slab in our DFT code, with a search for lower electronic states, 2 runs (74 to 83 atoms): 24 to 29 s each on 16 vCPUs (AMD EPYC).", "rev-vdW-DF2 force constants of an adsorbate by finite differences in our DFT code, 2 runs (83 atoms): 206 to 295 s each on 16 vCPUs (AMD EPYC)."]}